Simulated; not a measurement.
{"formula": "Ca2Sb2O7", "space_group": "Fd-3m", "property": "effective masses", "method": {"name": "r²SCAN without spin–orbit coupling or phonons, as the bare bands' conductivity masses, averaged over each edge's carriers at 300 K", "program": "The DFT code and BoltzTraP2 26.3.1"}, "notes": ["The distance to the next band is the least at one k-point, among the states within 0.1 eV of the edge."], "caution": "Some of these results are doubtful; see the notes after them.", "values": {"electron_mass_mₑ": 0.3, "electron_density_of_states_mass_mₑ": 0.29, "effective_density_of_conduction_states_at_300_K_per_cm3": 3.9e+18, "conduction_bottom_at": "Γ", "distance_to_the_next_conduction_band_eV": 4.13, "hole_mass_mₑ": 3.3, "hole_density_of_states_mass_mₑ": 6.9, "effective_density_of_valence_states_at_300_K_per_cm3": 4.6e+20, "valence_top_at": "Γ", "distance_to_the_next_valence_band_eV": 0.0}, "structure": {"origin_choice": 2, "cell": {"a": 10.344}, "sites": [["Ca", "16c", 0, 0, 0], ["Sb", "16d", 0.5, 0.5, 0.5], ["O", "8a", 0.125, 0.125, 0.125], ["O", "48f", 0.4271, 0.125, 0.125]], "relaxed_in": "r²SCAN", "starting_structure": "a calculated one from the Materials Project"}, "ground_state": {"method": "r²SCAN", "program": "dft", "energy_above_hull_meV_per_atom": 27, "magnetic_order": "none"}, "notes_on_the_results": {"notes": ["Three bands meet at the valence top.", "The gap of these bands, 0.56 eV, is well under HSE06's with spin–orbit coupling, 1.44, so their edges may be other states than the real ones, or have other shapes.", "The remaining notes are on the crystal's structure and ground state.", "The crystal lies 27 meV per atom above another structure of this formula, one from the Materials Project in space group Imma.", "At its size, the gap in r²SCAN is typically 20 to 40% too narrow, by our tests, and can be under half the real one."], "on_the_method": {"known_error": "We have no test on bands as narrow as its holes', whose masses depend strongly on the functional, and whose real carriers often hop as small polarons."}}, "run_times": {"this_property": ["r²SCAN single point with band energies, 2 runs (22 atoms, 5×5×5 k-mesh): 10 s (bands at 14 k-points) and 12 s (bands at 16 k-points) on 4 vCPUs (AMD EPYC).", "r²SCAN single point with band energies, 4 runs (22 atoms, 5×5×5 k-mesh): from 7 s (bands at 65 k-points) to 15 s (bands at 320 k-points) on 16 vCPUs (AMD EPYC), summing to 43 s.", "BoltzTraP2, band interpolation and Boltzmann transport (22 atoms, 4 bands, 151 irreducible k-points): 6 s on 4 vCPUs (Intel Xeon).", "Together these used 13 vCPU-minutes."]}}